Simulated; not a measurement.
{"formula": "MnSeO4", "space_group": "Pnma", "property": "lattice thermal conductivity", "of": {"temperature_K": 300}, "method": {"name": "the phonons' Boltzmann equation with three-phonon, four-phonon and isotope scattering but none by spins, and wave-like tunnelling between branches, on forces from r²SCAN+U", "program": "The DFT code, phono3py 4.13 and FourPhonon 1.3, with our own scripts for the force constants", "known_error": "In our test of r²SCAN near 300 K on 7 crystals with such strongly damped phonons, it was typically a factor of 1.4 from the measured value, and mostly too low. None of those was a metal or a magnet, or held hydrogen."}, "notes": ["The conductivity is a mean over directions, for the perfect lattice as it is at 0 K, whether or not that survives to this temperature.", "The force constants were fitted to the forces in 58 randomly displaced supercells, with Born charges found by perturbation theory with PBEsol+U, on the crystal as relaxed in that, with a U of 3.9 eV on Mn.", "The forces are those of the antiferromagnetic state that was calculated, at 0 K. Heat that the spins carry is left out, and so is their scattering of phonons. That scattering would lower the lattice's part, above all where the spins are disordered. In our test at 300 K, MnF₂, MnO and MnTe, and NiO and Fe₂O₃ with a U, came out at 0.7 to 1.4 times their measured conductivities, but Cr₂O₃ at 3.4 times.", "The strongest bonds set the cubic forces' share, which says little of a loosely held atom.", "The carriers' medians are weighted by the heat that each mode carries, and that of the free path needn't be the product of the other two. These medians follow whichever modes still carry the heat, so more scattering can raise them.", "Branches are counted from the lowest at each wavevector.", "The phonons' mesh has 225 wavevectors, and a listed mode's share of the heat is that of all its equivalent wavevectors together. The modes nearest Γ also stand for the longer waves that the mesh misses, so their shares, and those of the lowest frequencies, depend on the mesh.", "Tunnelling between branches is in the conductivity, and is left out of the shares of the heat and of the medians.", "The grains' walls are taken to scatter every phonon. The values by axis within one grain have the bulk crystal's tunnelling.", "An element's sites are numbered in the order in which the structure lists them.", "The heat capacity and the diffusivity too are the vibrations' alone.", "Wavevectors q are in the reciprocal axes of the conventional cell.", "The remaining notes are on the crystal's structure and ground state.", "In our tests on oxides of divalent Mn or Ni, the gap in r²SCAN with a U was mostly too narrow, by up to 1.8 eV.", "r²SCAN+U can choose the wrong magnetic order, or give one to a crystal that really has none."], "caution": "Some of these results are doubtful; see the notes after them.", "values": {"conductivity_W_per_m_K": 1.8, "conductivity_by_axis_W_per_m_K": {"a": 2.0, "b": 1.7, "c": 1.5}, "isotopically_pure_conductivity_W_per_m_K": 1.8, "conductivity_in_100_nm_grains_W_per_m_K": 1.5, "conductivity_by_axis_within_one_100_nm_grain_W_per_m_K": {"a": 1.7, "b": 1.6, "c": 1.3}, "frequency_below_which_heat_is_carried_in_100_nm_grains_cm-1": {"50%": 64, "90%": 225}, "percent_of_heat_by_the_lowest_three_branches_in_100_nm_grains": 49, "lattice_thermal_diffusivity_mm2_per_s": 0.77, "isochoric_heat_capacity_MJ_per_m3_K": 2.28, "heat_carriers": {"median_free_path_nm": 8.6, "median_speed_km_per_s": 2.4, "median_lifetime_ps": 3.3, "percent_of_heat_capacity_that_carries_half_the_heat": 1.1}, "frequency_below_which_heat_is_carried_cm-1": {"50%": 57, "90%": 209}, "percent_of_heat_by_frequency_cm-1": {"0 to 50": 41, "50 to 100": 34, "100 to 150": 9, "150 to 200": 5, "200 to 250": 4, "250 to 300": 2, "300 to 350": 1, "over 350": 4}, "percent_of_heat_by_branch": {"1": 26, "2": 12, "3": 17, "4": 8, "5": 2, "6": 2, "7 to 72": 32}, "modes_that_carry_the_most_heat": [{"branch": 3, "at": "q = (1/5, 0, 0)", "equivalent_wavevectors": 2, "frequency_cm-1": 43, "speed_km_per_s": 5.5, "lifetime_ps": 16, "percent_of_heat": 6.2}, {"branch": 1, "at": "q = (1/5, 1/5, 1/9)", "equivalent_wavevectors": 8, "frequency_cm-1": 35, "speed_km_per_s": 2.4, "lifetime_ps": 11, "percent_of_heat": 3.2}, {"branch": 1, "at": "q = (1/5, 0, 1/9)", "equivalent_wavevectors": 4, "frequency_cm-1": 27, "speed_km_per_s": 2.5, "lifetime_ps": 20, "percent_of_heat": 3.0}, {"branch": 1, "at": "q = (0, 0, 1/9)", "equivalent_wavevectors": 2, "frequency_cm-1": 20, "speed_km_per_s": 2.6, "lifetime_ps": 31, "percent_of_heat": 3.0}, {"branch": 3, "at": "q = (0, 0, 1/9)", "equivalent_wavevectors": 2, "frequency_cm-1": 34, "speed_km_per_s": 4.4, "lifetime_ps": 11, "percent_of_heat": 2.9}, {"branch": 1, "at": "q = (0, 1/5, 1/9)", "equivalent_wavevectors": 4, "frequency_cm-1": 30, "speed_km_per_s": 2.4, "lifetime_ps": 16, "percent_of_heat": 2.8}, {"branch": 3, "at": "q = (1/5, 0, 1/9)", "equivalent_wavevectors": 4, "frequency_cm-1": 53, "speed_km_per_s": 4.2, "lifetime_ps": 6.3, "percent_of_heat": 2.7}, {"branch": 1, "at": "q = (1/5, 0, 0)", "equivalent_wavevectors": 2, "frequency_cm-1": 19, "speed_km_per_s": 2.4, "lifetime_ps": 35, "percent_of_heat": 2.6}], "heat_capacity_weighted_anharmonic_linewidth_percent_of_frequency": 4.9, "cubic_forces_at_classical_thermal_displacements_percent_of_harmonic": 16, "four_phonon_percent_of_heat_carrying_phonons_scattering": 14, "tunnelling_percent_of_conductivity": 24}, "structure": {"cell": {"a": 9.292, "b": 7.007, "c": 4.998}, "sites": [["Mn", "4a", 0, 0, 0], ["Se", "4c", 0.181, 0.25, 0.4815], ["O", "4c", 0.1236, 0.25, 0.7954], ["O", "4c", 0.3603, 0.25, 0.4575], ["O", "8d", 0.1263, 0.0541, 0.3363]], "relaxed_in": "r²SCAN+U (U = 1.7 eV on Mn)", "starting_structure": "a measured one from the Crystallography Open Database"}, "ground_state": {"method": "r²SCAN+U", "program": "dft", "energy_above_hull_meV_per_atom": 61, "magnetic_order": "antiferromagnetic"}, "notes_on_the_results": {"notes": ["The conductivity would be 16% higher without four-phonon scattering, and 1% higher in the relaxation-time approximation.", "Our own correction for the longest sound waves, which phono3py's mesh samples poorly, gives 11% of the conductivity.", "Tunnelling isn't calculated again for the mean values without four-phonon scattering, with one isotope of each element and in grains, but is held at 0.42 W/(m K).", "By the fitted force constants, the lowest optical mode at Γ is 47 cm⁻¹, moving the atoms mostly along c, with 38% of its kinetic energy on O (25% on O3 and 13% on O1), 35% on Se and 27% on Mn; and the lowest mode of the waves that double the cell, at q = (1/2, 0, 0), is 38 cm⁻¹, moving the atoms mostly along c, with 38% of its kinetic energy on Se, 35% on O (21% on O3 and 11% on O1) and 27% on Mn. Under 40 cm⁻¹ the fit can be off by tens of cm⁻¹, and can hide a weak instability.", "At 300 K its phonons are strongly damped. Heat then also shifts their frequencies, which is left out, and can change the value by a third or more.", "A separate calculation of its harmonic spectrum, by frozen waves, found no imaginary mode at its own wavevectors."]}, "run_times": {"this_property": ["Drawing of randomly displaced supercells: 2 s on 4 vCPUs (Intel Xeon).", "r²SCAN+U single point, 62 runs (spin-polarised): from 17 s (72 atoms, 4 k-points) to 67 s (120 atoms, 6 k-points) on 16 vCPUs (AMD EPYC), summing to 32 min.", "PBEsol+U single point (24 atoms, 36 k-points, spin-polarised): 21 s on 4 vCPUs (AMD EPYC).", "PBEsol+U single point (24 atoms, 120 k-points, spin-polarised): 14 s on 16 vCPUs (AMD EPYC).", "PBEsol+U relaxation (24 atoms, 36 k-points, spin-polarised, 6 steps): 14 s on 16 vCPUs (AMD EPYC).", "PBEsol+U single point with band energies, 2 runs (24 atoms, 120 k-points, spin-polarised): 22 s (bands at 25 k-points) and 28 s (bands at 75 k-points) on 16 vCPUs (AMD EPYC).", "PBEsol+U DFPT permittivity and Born charges with their ground state (24 atoms, 48 k-points, 192-point k-mesh for the field's response in a reduced basis, spin-polarised): 5.0 min on 16 vCPUs (AMD EPYC).", "phono3py and FourPhonon, phonon Boltzmann transport with three-phonon scattering and randomly sampled four-phonon processes, after a fit of force constants to given forces (24 atoms, 225 three-phonon q-points): 4.8 min on 16 vCPUs (AMD EPYC).", "Together these used 11 vCPU-hours."]}}